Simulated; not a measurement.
{"material": "amorphous Ba₀.₈Nb₀.₂O₁.₃ on Si", "family": "amorphous insulators on silicon, germanium and other cubic channels", "design": {"channel": "Si", "host": "Ba", "guest": "Nb", "share": 0.2, "nitrogen": 0}, "what": "one cell of amorphous Ba₀.₈Nb₀.₂O₁.₃", "formula": "Ba32Nb8O52", "method": "Quenched from the melt with the learned potential PET-MAD, which also gave the vibrations, and relaxed with its cell in r²SCAN (our DFT code). The gap with vibrations is from one snapshot, so its difference from the gap at rest is noisy. A gap is at Γ. It passes over one filled level for every 20 anions, and up to as many empty ones that are spread over fewer than ten atoms. Our DFT code is version 0.2.0, and VASP is version 6.6.1, in our patched build r10. PET-MAD gives forces in two ways, as the gradient of its energy and by a quicker direct prediction, which needn't agree with it. This cell was quenched with the gradient, and the glasses in the method's own check against measurements with the direct forces. The optical permittivity is from r²SCAN in VASP.", "check_against_measurements": {"summary": "This method failed its check, against internal photoemission from one group on 12 channels and photoemission from seven groups on silicon. Between channels, a change in the insulator's conduction edge over the channel's valence edge was 0.68 eV off (root mean square), where 0.5 was allowed and predicting no change gives 0.70. A change of insulator was 0.69 eV off for electrons, against 0.64, and 0.87 for holes, against 0.92. Without silica, both were about twice as far off as predicting no change. Against internal photoemission, the conduction edges of insulators other than silica lay 0.5 eV too low on silicon, on average, and 0.5 eV too high on germanium. Barriers for holes were 0.7 eV too high on average, and Al₂O₃'s and HfO₂'s on silicon 0.9 to 2.3 eV too high. Nine of the alloy channels weren't compared, SiGe among them. The channel's gap, which the barrier for electrons subtracts, is unchecked, as are the density, the permittivity and the bonds.", "properties": {}}, "caveats": ["By our own rule, a cell is partly crystallised if its cations' strongest Bragg peak is over half a perfect crystal's. Glassy ones have 0.15 to 0.4 of it, and some lie between.", "The hybrid's gaps of these glasses can miss those of real films by about 2 eV either way. Silica's is 9.9 eV against a measured 8.9 (Afanas'ev and Stesmans, 2000)."], "quench_ps": 13.8, "partly_crystallised": false, "density_g_cm3": 4.683, "optical_permittivity_zz": 3.289, "gap_ev": {"r2scan": 2.838, "hse06": 3.724, "dielectric_dependent_pbe0": 4.885, "dielectric_dependent_pbe0_with_vibrations": 4.669}, "cations": {"Ba": {"anions_around": 5.312, "median_bond_angstrom": 2.672}, "Nb": {"anions_around": 4.625, "median_bond_angstrom": 1.871}}, "largest_force_left_ev_angstrom": 0.04, "structure_from_learned_potential": {"lattice_angstrom": [[12.882, 0.0, 0.0], [0.0, 12.882, 0.0], [0.0, 0.0, 12.882]], "sites_fractional": [["Ba", 0.0672, 0.2349, 0.8795], ["Nb", 0.8756, 0.0466, 0.975], ["Ba", 0.2811, 0.8857, 0.2647], ["Ba", 0.2414, 0.5443, 0.8158], ["Nb", 0.0829, 0.8763, 0.4693], ["Ba", 0.7599, 0.8105, 0.0462], ["Ba", 0.3861, 0.2797, 0.8129], ["Ba", 0.5296, 0.9601, 0.2184], ["O", 0.2406, 0.9019, 0.8174], ["Ba", 0.9434, 0.4406, 0.7148], ["O", 0.5991, 0.8154, 0.895], ["O", 0.54, 0.7406, 0.4752], ["Ba", 0.104, 0.7626, 0.711], ["Nb", 0.7987, 0.1869, 0.7756], ["O", 0.4516, 0.2585, 0.473], ["O", 0.8088, 0.3263, 0.8191], ["O", 0.7864, 0.1613, 0.9533], ["Ba", 0.3307, 0.075, 0.4642], ["O", 0.1139, 0.4242, 0.9235], ["Nb", 0.2081, 0.3978, 0.0475], ["Ba", 0.2344, 0.0827, 0.0989], ["O", 0.7048, 0.8354, 0.5526], ["Ba", 0.7624, 0.0917, 0.2684], ["O", 0.5227, 0.2999, 0.6709], ["O", 0.9997, 0.9067, 0.5817], ["Nb", 0.568, 0.8858, 0.4905], ["Nb", 0.2805, 0.0372, 0.7826], ["O", 0.3621, 0.4682, 0.4668], ["Ba", 0.7233, 0.5882, 0.1968], ["Ba", 0.0149, 0.1209, 0.6095], ["O", 0.1842, 0.7929, 0.5276], ["Ba", 0.485, 0.4628, 0.0453], ["O", 0.8403, 0.4872, 0.5675], ["Ba", 0.355, 0.6931, 0.4727], ["O", 0.1676, 0.8496, 0.1125], ["O", 0.5533, 0.3176, 0.929], ["Ba", 0.9731, 0.5956, 0.4676], ["Ba", 0.5991, 0.1434, 0.5902], ["O", 0.1439, 0.272, 0.0767], ["Ba", 0.638, 0.4175, 0.77], ["O", 0.0063, 0.7992, 0.3718], ["O", 0.5351, 0.9539, 0.6127], ["O", 0.1439, 0.9947, 0.4164], ["O", 0.0608, 0.2927, 0.6751], ["O", 0.8003, 0.2004, 0.6318], ["O", 0.831, 0.9993, 0.1025], ["O", 0.2206, 0.0777, 0.6575], ["O", 0.0812, 0.4627, 0.3802], ["O", 0.3438, 0.104, 0.2715], ["O", 0.4353, 0.9108, 0.4144], ["Ba", 0.0472, 0.8491, 0.9668], ["Ba", 0.6823, 0.6321, 0.5574], ["O", 0.6431, 0.984, 0.4059], ["Ba", 0.1719, 0.4103, 0.5603], ["O", 0.8707, 0.4618, 0.1297], ["O", 0.9349, 0.7227, 0.0704], ["O", 0.1383, 0.6925, 0.8884], ["Nb", 0.5751, 0.6742, 0.8835], ["Nb", 0.45, 0.3831, 0.5548], ["O", 0.921, 0.1123, 0.7954], ["O", 0.4363, 0.6376, 0.9019], ["Ba", 0.4642, 0.2613, 0.2582], ["O", 0.6309, 0.6267, 0.7595], ["O", 0.3857, 0.9466, 0.086], ["O", 0.8238, 0.2688, 0.2897], ["O", 0.6056, 0.1432, 0.164], ["O", 0.0961, 0.5693, 0.654], ["O", 0.1375, 0.5029, 0.1242], ["O", 0.6818, 0.8169, 0.2162], ["O", 0.7917, 0.616, 0.378], ["O", 0.3232, 0.3834, 0.1488], ["Ba", 0.7443, 0.4024, 0.4174], ["Ba", 0.3232, 0.8049, 0.9765], ["O", 0.8472, 0.9275, 0.8966], ["O", 0.647, 0.6089, 0.9894], ["O", 0.676, 0.1055, 0.7785], ["Ba", 0.0808, 0.699, 0.2061], ["O", 0.3474, 0.4079, 0.6641], ["Ba", 0.9709, 0.5497, 0.9921], ["Ba", 0.2603, 0.4993, 0.2961], ["Ba", 0.5733, 0.1235, 0.9584], ["Ba", 0.7951, 0.8173, 0.3665], ["O", 0.4196, 0.0694, 0.7866], ["O", 0.6077, 0.4251, 0.2025], ["O", 0.2362, 0.1298, 0.8855], ["O", 0.2691, 0.6933, 0.3018], ["Ba", 0.7361, 0.3181, 0.1], ["O", 0.5738, 0.4578, 0.5422], ["O", 0.3168, 0.4147, 0.9451], ["Ba", 0.996, 0.3569, 0.2348], ["Ba", 0.697, 0.903, 0.7379], ["O", 0.0163, 0.0674, 0.9939]]}, "structure_after_r2scan": {"lattice_angstrom": [[12.472, -0.229, -0.324], [-0.229, 12.942, -0.112], [-0.324, -0.112, 13.127]], "sites_fractional": [["Ba", 0.1159, 0.2115, 0.8737], ["Nb", 0.8892, 0.0526, 0.9668], ["Ba", 0.2383, 0.8468, 0.2701], ["Ba", 0.2223, 0.5112, 0.8097], ["Nb", 0.0855, 0.8762, 0.4822], ["Ba", 0.7352, 0.8336, 0.0375], ["Ba", 0.3882, 0.2713, 0.7702], ["Ba", 0.4993, 0.9636, 0.2313], ["O", 0.247, 0.8799, 0.8509], ["Ba", 0.9482, 0.4229, 0.6888], ["O", 0.5621, 0.8089, 0.9001], ["O", 0.613, 0.7749, 0.4371], ["Ba", 0.1442, 0.7438, 0.7108], ["Nb", 0.8097, 0.217, 0.8029], ["O", 0.5616, 0.3157, 0.4453], ["O", 0.8233, 0.3596, 0.8403], ["O", 0.796, 0.1725, 0.9576], ["Ba", 0.3351, 0.0424, 0.4835], ["O", 0.0936, 0.4041, 0.9243], ["Nb", 0.196, 0.3829, 0.0468], ["Ba", 0.2251, 0.0748, 0.1244], ["O", 0.6614, 0.8564, 0.6157], ["Ba", 0.758, 0.0844, 0.2531], ["O", 0.5376, 0.3184, 0.6449], ["O", 0.0048, 0.8316, 0.5877], ["Nb", 0.5932, 0.9151, 0.4973], ["Nb", 0.3008, 0.0147, 0.834], ["O", 0.3544, 0.3768, 0.4303], ["Ba", 0.7262, 0.5926, 0.1607], ["Ba", 0.0182, 0.1186, 0.634], ["O", 0.2235, 0.8325, 0.5096], ["Ba", 0.4714, 0.452, 0.0326], ["O", 0.8271, 0.511, 0.5624], ["Ba", 0.414, 0.7067, 0.4612], ["O", 0.1303, 0.7806, 0.1197], ["O", 0.5421, 0.3227, 0.909], ["Ba", 0.9773, 0.6084, 0.4739], ["Ba", 0.6556, 0.1846, 0.5631], ["O", 0.1296, 0.2604, 0.0842], ["Ba", 0.6375, 0.43, 0.7828], ["O", 0.0293, 0.8093, 0.363], ["O", 0.5342, 0.0225, 0.5817], ["O", 0.0984, 0.0192, 0.4758], ["O", 0.0984, 0.2886, 0.6757], ["O", 0.8415, 0.2351, 0.6633], ["O", 0.8509, 0.0139, 0.0952], ["O", 0.2237, 0.0798, 0.7308], ["O", 0.08, 0.482, 0.3695], ["O", 0.345, 0.0905, 0.2996], ["O", 0.4509, 0.9014, 0.4259], ["Ba", 0.0197, 0.8185, 0.9674], ["Ba", 0.6911, 0.657, 0.5784], ["O", 0.6895, 0.9983, 0.4278], ["Ba", 0.18, 0.3997, 0.5372], ["O", 0.8732, 0.4654, 0.1296], ["O", 0.8841, 0.7034, 0.0611], ["O", 0.1038, 0.6645, 0.8754], ["Nb", 0.5413, 0.669, 0.8722], ["Nb", 0.4681, 0.3981, 0.5323], ["O", 0.9285, 0.1276, 0.819], ["O", 0.4017, 0.6198, 0.8942], ["Ba", 0.4606, 0.2684, 0.2706], ["O", 0.5878, 0.6288, 0.7469], ["O", 0.342, 0.9161, 0.117], ["O", 0.8169, 0.2755, 0.2852], ["O", 0.588, 0.1444, 0.1578], ["O", 0.1097, 0.5567, 0.6379], ["O", 0.1333, 0.4932, 0.1175], ["O", 0.6839, 0.8749, 0.2063], ["O", 0.8208, 0.6251, 0.3342], ["O", 0.321, 0.382, 0.1437], ["Ba", 0.7283, 0.429, 0.382], ["Ba", 0.293, 0.7614, 0.0096], ["O", 0.8265, 0.9402, 0.8943], ["O", 0.6244, 0.5965, 0.9648], ["O", 0.6733, 0.1597, 0.7747], ["Ba", 0.0127, 0.6507, 0.2073], ["O", 0.3598, 0.4176, 0.6373], ["Ba", 0.9521, 0.5263, 0.9668], ["Ba", 0.2653, 0.5027, 0.2878], ["Ba", 0.5598, 0.1406, 0.9646], ["Ba", 0.7913, 0.8165, 0.3487], ["O", 0.4451, 0.0323, 0.8124], ["O", 0.6076, 0.4276, 0.1905], ["O", 0.2908, 0.1069, 0.9424], ["O", 0.3224, 0.6846, 0.2998], ["Ba", 0.7358, 0.3142, 0.1053], ["O", 0.5301, 0.5286, 0.5163], ["O", 0.2965, 0.3707, 0.935], ["Ba", 0.996, 0.3544, 0.2367], ["Ba", 0.627, 0.9533, 0.7666], ["O", 0.038, 0.0424, 0.9824]]}, "run_times": ["r²SCAN and HSE06 on the channel's crystal in our DFT code (8 atoms): 26 s on 16 vCPUs (Intel Xeon).", "melt and quench of the insulator on the channel with PET-MAD, 10 runs (196 atoms): 357 to 986 s each on 16 vCPUs (AMD EPYC, Intel Xeon).", "r²SCAN relaxation of the stack in our DFT code, 10 runs (196 atoms): 131 to 305 s each on 16 vCPUs (Intel Xeon).", "melt, quench and vibrations of the glass with PET-MAD, on its energy's gradient, 6 runs (92 atoms): 3,452 to 3,531 s each on 4 vCPUs (AMD EPYC).", "r²SCAN relaxation of the glass in our DFT code, 6 runs (92 atoms): 336 to 816 s each on 16 vCPUs (AMD EPYC).", "levels of the glass in our DFT code, once with HSE06 and twice with dielectric-dependent PBE0, 6 runs (92 atoms): 296 to 708 s each on 16 vCPUs (AMD EPYC, Intel Xeon)."]}